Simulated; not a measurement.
{"formula": "MnVF6", "space_group": "P-1", "property": "magnetic ordering temperature, exchange couplings and magnons", "method": {"name": "r²SCAN+U (U = 1.7 eV on Mn and 1 eV on V) fit to collinear orders' energies, with a classical Monte Carlo", "program": "The DFT code and UppASD 6.0.2", "known_error": "On oxides and fluorides with a U it was mostly too low, and came within a quarter of the measured ordering temperature for 7 of 9 in our first test but only 1 of 11 in a second, where it gave 0.1 to 2 times the measured one, and it was far too high for a ferromagnetic iodide."}, "notes": ["The couplings are from the energies of collinear orders, with the relaxed crystal held. 32 runs were made, in cells of up to 32 atoms. The k-meshes have 30 to 108 points.", "The Curie–Weiss temperature is much rougher than an ordering temperature, and can have the wrong sign where couplings compete.", "A coupling's neighbours are the number of such pairs that an atom of its first site has, on average.", "With a U the couplings and magnons may still be too strong. Classical spins order too low, which can hide that in the temperature.", "The remaining notes are on the crystal's structure and ground state.", "In our tests on five chlorides and bromides, the gap in r²SCAN with a U was up to 1.5 eV too narrow. We have tested no fluoride, whose gap may be several eV too narrow.", "r²SCAN+U can choose the wrong magnetic order, or give one to a crystal that really has none.", "With a U, an order of the d orbitals can distort a crystal far more than it really does."], "values": {"curie_temperature_K": 61, "mean_field_temperature_K": 89, "curie_weiss_temperature_K": 27, "model_keeps_the_order": true, "magnon_bandwidth_meV": 60, "spin_wave_stiffness_meV_Å2": 33, "exchange_stiffness_pJ_per_m": 0.74, "mean_spins_with_what_they_induce_μB": {"Mn": 5.0, "V": 1.0}, "chief_couplings": [{"pair": "Mn–V", "distance_Å": 3.76, "neighbours": 2, "J_meV": 5.58}, {"pair": "Mn–V", "distance_Å": 3.76, "neighbours": 2, "J_meV": 4.02}, {"pair": "Mn–V", "distance_Å": 3.76, "neighbours": 2, "J_meV": 2.69}, {"pair": "Mn–V", "distance_Å": 6.34, "neighbours": 2, "J_meV": 0.24}, {"pair": "V–V", "distance_Å": 5.16, "neighbours": 2, "J_meV": -0.31}, {"pair": "V–V", "distance_Å": 5.46, "neighbours": 2, "J_meV": -0.26}, {"pair": "Mn–Mn", "distance_Å": 5.16, "neighbours": 2, "J_meV": -0.51}, {"pair": "Mn–Mn", "distance_Å": 5.16, "neighbours": 2, "J_meV": 0.4}, {"pair": "Mn–Mn", "distance_Å": 5.22, "neighbours": 2, "J_meV": -0.6}, {"pair": "Mn–Mn", "distance_Å": 5.42, "neighbours": 2, "J_meV": -0.65}, {"pair": "Mn–Mn", "distance_Å": 5.46, "neighbours": 2, "J_meV": 0.48}, {"pair": "Mn–Mn", "distance_Å": 5.49, "neighbours": 2, "J_meV": -0.52}]}, "structure": {"cell": {"a": 5.159, "b": 5.161, "c": 5.42, "alpha": 62.12, "beta": 62.42, "gamma": 60.79}, "sites": [["Mn", "1a", 0, 0, 0], ["V", "1h", 0.5, 0.5, 0.5], ["F", "2i", 0.1514, 0.3765, 0.7371], ["F", "2i", 0.2667, 0.8487, 0.2686], ["F", "2i", 0.3812, 0.7331, 0.731]], "relaxed_in": "r²SCAN+U (U = 1.7 eV on Mn and 1 eV on V)", "starting_structure": "a calculated one from the Open Quantum Materials Database"}, "ground_state": {"method": "r²SCAN+U", "program": "dft", "energy_above_hull_meV_per_atom": 0, "magnetic_order": "ferromagnetic"}, "notes_on_the_results": {"notes": ["They are fitted to E = −Σ J e·e over pairs of unit vectors, so a positive J favours parallel spins. There are 16 couplings, out to 6.3 Å, which take in those of longer bonds. Of the couplings, 4 are too small to tell from none, and taken as none. The fit misses the energies by 0.17 meV per spin, where those energies span 25 meV per spin.", "All of one atom's couplings add up to: Mn +22.3, V +23.9 meV.", "In the model this order is stable against every small turn, so no spiral, canting or other order lies lower.", "The magnons are from linear spin-wave theory without anisotropy. Their stiffness is the geometric mean of three principal values that run from 24 to 51 meV Å².", "With the same couplings, quantum spins that all had one S would have mean-field and Curie–Weiss temperatures (S + 1)/S times as large as these classical ones. But the model's moments differ in size, and if the real spins do too, no such factor holds.", "The remaining notes are on the crystal's structure and ground state.", "The crystal's relaxation began in space group R-3 with 8 atoms in the primitive cell, and didn't keep that symmetry."]}, "run_times": {"this_property": ["r²SCAN+U single point, 30 runs (spin-polarised): from 8 s to 27 s (both of those: 16 atoms, 48 k-points) on 16 vCPUs (AMD EPYC), summing to 7.3 min.", "r²SCAN+U single point, 2 runs (8 atoms, 108 k-points, spin-polarised): 14 to 18 s each on 4 vCPUs (AMD EPYC).", "UppASD, classical Heisenberg Monte Carlo temperature scan with the model's ground state and spin waves (2 spins and 16 couplings per cell, supercells of some thousands of spins): 16 s on 16 vCPUs (Intel Xeon).", "Together these used 2.1 vCPU-hours."]}}